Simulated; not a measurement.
{"formula": "Ca2Pt4Ga3Ge", "space_group": "P-4m2", "property": "plasma frequency and Fermi velocity", "method": {"name": "r²SCAN", "program": "The DFT code and BoltzTraP2 26.3.1", "known_error": "In our tests on 28 metals, its plasma frequencies missed the measured ones by 13% in the median and were mostly too high, most of all in the magnets Fe and FeSn, at 1.7 and 2.6 times the measured."}, "notes": ["BoltzTraP2 interpolated the bands from 702 irreducible k-points. The sums over the Fermi surface are at 300 K, without spin–orbit coupling. The plasma frequency is Drude's, unscreened. All electrons are taken to have one mean free path λ, which isn't calculated. Correlations that make electrons heavier are left out."], "values": {"plasma_frequency_eV": 3.94, "rms_fermi_velocity_1e5_m_per_s": 5.04, "resistivity_times_mean_free_path_1e-16_ohm_m2": 16.7, "lowest_plasma_frequency_eV": 2.7, "highest_plasma_frequency_eV": 4.44, "resistivity_times_mean_free_path_along_best_axis_1e-16_ohm_m2": 13.3, "resistivity_times_mean_free_path_along_worst_axis_1e-16_ohm_m2": 35.4}, "structure": {"cell": {"a": 4.18, "c": 10.642}, "sites": [["Ca", "2g", 0, 0.5, 0.2526], ["Pt", "1a", 0, 0, 0], ["Pt", "1b", 0.5, 0.5, 0], ["Pt", "2g", 0, 0.5, 0.633], ["Ga", "1c", 0.5, 0.5, 0.5], ["Ga", "2g", 0, 0.5, 0.8656], ["Ge", "1d", 0, 0, 0.5]], "relaxed_in": "r²SCAN", "starting_structure": "a calculated one from the Alexandria database"}, "ground_state": {"method": "r²SCAN", "program": "dft", "energy_above_hull_meV_per_atom": 12, "magnetic_order": "none"}, "notes_on_the_results": {"notes": ["The plasma frequency is 4.44 eV in the ab plane and 2.70 along c, with a root mean square of 3.94. On their own k-mesh, these sums have 0.44 states per eV and atom at the Fermi level.", "The resistivity times λ is 13.3 × 10⁻¹⁶ Ω m² in the ab plane and 35.4 along c, with a harmonic mean of 16.7."]}, "run_times": {"this_property": ["r²SCAN single point with band energies (10 atoms, 256 k-points, bands at 50 k-points): 26 s on 4 vCPUs (AMD EPYC).", "r²SCAN single point with band energies, 6 runs (10 atoms, 256 k-points): from 18 s (bands at 276 k-points) to 41 s (bands at 702 k-points) on 16 vCPUs (AMD EPYC), summing to 2.9 min.", "BoltzTraP2, band interpolation and Boltzmann transport, 4 runs (10 atoms, 10 bands): from 5 s (276 irreducible k-points) to 9 s (702 irreducible k-points) on 4 vCPUs (Intel Xeon), summing to 29 s.", "Together these used 50 vCPU-minutes."]}}